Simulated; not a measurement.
{"formula": "CaAuIn3", "space_group": "P2_1/m", "property": "plasma frequency and Fermi velocity", "method": {"name": "r²SCAN", "program": "The DFT code and BoltzTraP2 26.3.1", "known_error": "In our tests on 28 metals, its plasma frequencies missed the measured ones by 13% in the median and were mostly too high, most of all in the magnets Fe and FeSn, at 1.7 and 2.6 times the measured."}, "notes": ["BoltzTraP2 interpolated the bands from 1740 irreducible k-points. The sums over the Fermi surface are at 300 K, without spin–orbit coupling. The plasma frequency is Drude's, unscreened. All electrons are taken to have one mean free path λ, which isn't calculated. Correlations that make electrons heavier are left out."], "caution": "The crystal's structure or ground state is in some doubt; see the notes after the results.", "structure": {"cell": {"a": 6.145, "b": 6.345, "c": 7.139, "beta": 114.7}, "sites": [["Ca", "2e", 0.0757, 0.25, 0.355], ["Au", "2e", 0.7013, 0.25, 0.5439], ["In", "2e", 0.1268, 0.25, 0.8734], ["In", "4f", 0.4749, 0.5104, 0.2068]], "relaxed_in": "r²SCAN", "starting_structure": "a calculated one from the Alexandria database"}, "values": {"plasma_frequency_eV": 4.44, "rms_fermi_velocity_1e5_m_per_s": 7.62, "resistivity_times_mean_free_path_1e-16_ohm_m2": 20.5, "lowest_plasma_frequency_eV": 3.68, "highest_plasma_frequency_eV": 4.93, "resistivity_times_mean_free_path_along_best_axis_1e-16_ohm_m2": 17.5, "resistivity_times_mean_free_path_along_worst_axis_1e-16_ohm_m2": 26.0}, "ground_state": {"method": "r²SCAN", "program": "dft", "energy_above_hull_meV_per_atom": 61, "magnetic_order": "none"}, "notes_on_the_results": {"notes": ["The plasma frequency is 4.93 eV along b, 4.61 at 2° from a and 3.68 at 2° from the normal to the ab plane, with a root mean square of 4.44. On their own k-mesh, these sums have 0.33 states per eV and atom at the Fermi level.", "The resistivity times λ is 17.5 × 10⁻¹⁶ Ω m² along b, 19.6 along a and 26.0 normal to the ab plane, with a harmonic mean of 20.5.", "The remaining notes are on the crystal's structure and ground state.", "Another structure of this formula, one built by analogy with a form of SrAuIn₃, in space group I4mm, lies 32 meV per atom below the crystal."]}, "run_times": {"this_property": ["r²SCAN single point with band energies, 7 runs (10 atoms, 162 k-points): from 9 s (bands at 96 k-points) to 34 s (bands at 1,740 k-points) on 16 vCPUs, summing to 2.1 min.", "BoltzTraP2, band interpolation and Boltzmann transport, 4 runs (10 atoms, 6 bands): from 8 s (96 irreducible k-points) to 17 s (1,740 irreducible k-points) on 4 vCPUs (Intel Xeon), summing to 43 s.", "Together these used 37 vCPU-minutes."]}}